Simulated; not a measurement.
{"formula": "Sr2Ag5In5", "space_group": "Pmmm", "property": "relaxed structure and formation energy", "method": {"name": "r²SCAN", "program": "dft", "known_error": "On alloys and other crystals with few anions or none in our tests, it missed measured formation enthalpies by 0.05 eV per atom and volumes by 1.5% on average. Its competing phases and elements may have used any of our builds. Put on one zero, their energies agreed within 0.13 meV per atom in nine of ten, but about one magnetic run in fifty ended in another state."}, "notes": ["A learned potential took the relaxation's first steps, and DFT finished it. No distortion of lower symmetry was looked for, except any that an order of spins or orbitals brings, so the crystal may be unstable against one.", "The hull is built from a list of measured and predicted phases of these elements, in the same method. Most of those were relaxed by a learned potential and then loosely by DFT, which in a few left the potential's cell as it was.", "In our tests the cohesive energies of 22 transition metals missed by 0.4 eV per atom on average, and a compound carries its elements' errors in proportion.", "The states at the Fermi level are averaged over about 0.1 eV.", "A label such as Sr1 counts that element's sites, in the structure's order.", "The formation energy is relative to fcc Sr (ferromagnetic in r²SCAN, unlike the real metal; the moments lower that metal by about 8 meV per Sr atom), fcc Ag and tetragonal In.", "Our list of phases has no other structure of this formula, so none was compared."], "structure": {"cell": {"a": 4.671, "b": 5.993, "c": 10.239}, "sites": [["Sr", "1a", 0, 0, 0], ["Sr", "1g", 0, 0.5, 0.5], ["Ag", "1d", 0.5, 0, 0.5], ["Ag", "2q", 0, 0, 0.3378], ["Ag", "2r", 0, 0.5, 0.1652], ["In", "1f", 0.5, 0.5, 0], ["In", "4v", 0.5, 0.2508, 0.2604]], "relaxed_in": "r²SCAN", "before_relaxation": {"source": "a calculated one from the Alexandria database", "space_group": "Pmmm", "cell": {"a": 4.685, "b": 6.111, "c": 10.343}, "sites": [["Sr", "1a", 0, 0, 0], ["Sr", "1g", 0, 0.5, 0.5], ["Ag", "1d", 0.5, 0, 0.5], ["Ag", "2q", 0, 0, 0.3402], ["Ag", "2r", 0, 0.5, 0.1667], ["In", "1f", 0.5, 0.5, 0], ["In", "4v", 0.5, 0.2517, 0.2601]]}}, "values": {"formation_energy_eV_per_atom": -0.304, "energy_above_hull_meV_per_atom": 26, "cohesive_energy_eV_per_atom": 2.8, "band_gap_eV": 0.0, "states_at_fermi_level_per_eV_per_atom": 0.39, "unenhanced_sommerfeld_coefficient_mJ_per_K2_per_mol_of_atoms": 0.92, "density_g_per_cm3": 7.47, "volume_Å3_per_atom": 23.89, "magnetic_order": "none", "dimensions_of_bonding": 3, "is_polar": false, "nearest_neighbours_Å": {"Ag–Ag": 2.87, "Ag–In": 2.88, "Sr–Ag": 3.43}, "neighbours": {"Sr1": "6 Ag (4 at 3.44 and 2 at 3.46 Å) and 12 In (4 at 3.80 and 8 at 3.85 Å)", "Sr2": "10 Ag (6 at 3.43 and 4 at 3.80 Å) and 8 In at 3.70 Å", "Ag1": "4 Ag at 2.87 Å, 4 In at 2.88 Å and 4 Sr at 3.80 Å [icosahedron]", "Ag2": "5 Ag (2 at 2.87, 1 at 3.32 and 2 at 3.48 Å), 4 In at 2.89 Å and 3 Sr (2 at 3.43 and 1 at 3.46 Å)", "Ag3": "6 In (2 at 2.88 and 4 at 2.94 Å), 3 Ag (1 at 3.38 and 2 at 3.48 Å) and 3 Sr (1 at 3.43 and 2 at 3.44 Å)", "In1": "4 Ag at 2.88 Å, 4 In at 3.06 Å and 4 Sr at 3.80 Å [icosahedron]", "In2": "5 Ag (1 at 2.88, 2 at 2.89 and 2 at 2.94 Å), 3 In (1 at 2.99, 1 at 3.01 and 1 at 3.06 Å) and 4 Sr (2 at 3.70 and 2 at 3.85 Å) [icosahedron]"}, "lowest_mixture_of_other_formulas": [{"formula": "Ag7In", "space_group": "Fm-3m", "share_of_atoms": 0.444, "formation_energy_eV_per_atom": -0.032, "structure_is_from": "Alexandria"}, {"formula": "SrIn2", "space_group": "P6_3/mmc", "share_of_atoms": 0.417, "formation_energy_eV_per_atom": -0.621, "structure_is_from": "the Materials Project"}, {"formula": "SrAgIn3", "space_group": "I4mm", "share_of_atoms": 0.139, "formation_energy_eV_per_atom": -0.415, "structure_is_by_analogy": true}], "energy_above_that_mixture_meV_per_atom": 26}, "notes_on_the_results": {"notes": ["The relaxed crystal is itself among the listed phases, one built by analogy with a form of Sr₂Ag₅Al₅.", "No lower state came from starting with parallel spins."]}, "run_times": {"relaxation_and_ground_state": ["The learned potential PET-MAD, first guess at the structure, which DFT may not use (12 atoms): 11 s on 4 vCPUs (Intel Xeon).", "r²SCAN single point, 4 runs (12 atoms): from 14 s (36 k-points, spin-polarised) to 25 s (120 k-points, spin-polarised, light settings) on 4 vCPUs, summing to 77 s.", "r²SCAN single point (12 atoms, 336 k-points): 10 s on 16 vCPUs (AMD EPYC).", "r²SCAN relaxation, 2 runs (12 atoms, 4 steps): 10 s (140 k-points) and 22 s (336 k-points) on 16 vCPUs (AMD EPYC).", "r²SCAN single point with band energies (12 atoms, 168 k-points, bands at 174 k-points): 13 s on 16 vCPUs (AMD EPYC).", "Together these used 21 vCPU-minutes."]}}